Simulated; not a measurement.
{"formula": "MgPtAl", "space_group": "P-62m", "property": "orbital make-up of the electronic states", "method": {"name": "r²SCAN, with Löwdin's projections of the states", "program": "our DFT code", "known_error": "In our tests on 61 crystals, our DFT code and VASP agreed within 0.05 eV on a centre and 1 point on a share nine times in ten, but another choice of orbitals often changes a share by 10 to 60% of itself, and typically moves a centre by 0.1 eV, or by 0.3 for an early metal's d and 0.7 for a metal's p."}, "notes": ["Our DFT code projects the states on free atoms' orbitals, made orthogonal by Löwdin's method, and our own script averages over energy, so counts and shares are approximate.", "A shell's centre is the mean energy of the middle 80% of its filled states, over all its element's atoms, and its marks are the means around their 10% and 90% points. Its count includes its share of the bonds, so a formally empty shell has one too.", "Energies are from the Fermi level, and states are counted down to −12 eV, or −17 for Al 3p. A shell may have gaps between its marks, so its centre is a mean and needn't be a level. Weight in a distant band can pull a mark far out, and the centre too.", "Densities of states are of both spins, and are converged to about 5%, except beside narrow peaks and in dips. Those at the Fermi level are averaged over about 0.1 eV, so beside a steep edge they take in its tail.", "The rest of the states lies in shells that aren't named, such as most elements' outer s, or in no orbital, as between the atoms. Most metals' empty p shells aren't projected on, so their neighbours' counts and shares take in part of that weight.", "These states are calculated without spin–orbit coupling, which would split Pt 5d."], "caution": "The crystal's structure or ground state is in some doubt; see the notes after the results.", "structure": {"cell": {"a": 6.543, "c": 4.068}, "sites": [["Mg", "3f", 0.4171, 0, 0], ["Pt", "1a", 0, 0, 0], ["Pt", "2d", "1/3", "2/3", 0.5], ["Al", "3g", 0.7523, 0, 0.5]], "relaxed_in": "r²SCAN", "starting_structure": "a calculated one from the Alexandria database"}, "values": {"filled_shells": {"Pt 5d": {"electrons_per_atom": 9.3, "centre_eV": -3.95, "lower_mark_eV": -5.3, "upper_mark_eV": -2.7}, "Al 3p": {"electrons_per_atom": 2.5, "centre_eV": -3.92, "lower_mark_eV": -7.4, "upper_mark_eV": -0.6}}, "states_at_the_fermi_level_per_eV_per_atom": 0.33, "mean_states_per_eV_per_atom_in_ranges_from_the_fermi_level": {"−1.5 to 0 eV": 0.31, "−0.3 to 0 eV": 0.35, "0 to 0.3 eV": 0.3, "0 to 1.5 eV": 0.31}, "shares_at_the_fermi_level_percent": {"Al 3p": 44, "Pt 5d": 16, "the rest": 39}, "states_at_the_fermi_level_per_eV_per_atom_of_its_element": {"Pt 5d": 0.16, "Al 3p": 0.44}}, "ground_state": {"method": "r²SCAN", "program": "our DFT code", "energy_above_hull_meV_per_atom": 29, "magnetic_order": "none"}, "notes_on_the_results": {"notes": ["Within 1.5 eV of the Fermi level the density of states, per eV and atom and averaged over about 0.1 eV, is highest (0.40) at +1.20 eV. Within 1.5 eV of the Fermi level it is lowest (0.25) at +0.70 eV.", "The remaining notes are on the crystal's structure and ground state.", "The crystal lies 29 meV per atom above another structure of this formula, one built by analogy with a form of CaPtAl, in space group Pnma."]}, "run_times": {"this_property": ["Our DFT code, r²SCAN single point with density of states (9 atoms, 441 k-points, 2,304-point k-mesh for the density of states): 16 s on 16 vCPUs (AMD EPYC)."]}}